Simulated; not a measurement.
{"formula": "ZrTi", "space_group": "Pmc2_1", "property": "optical response and colour of a metal", "method": {"name": "r²SCAN", "program": "dft", "known_error": "In our tests on 21 metals, its reflectance near 633 nm missed the measured one by 4 percentage points in the median, but by 19 to 28 in copper, TiN and AuAl₂, and in an earlier test by 38 in VN."}, "notes": ["The spectrum is that of independent particles, without local fields or spin–orbit coupling. The free electrons' damping isn't calculated, but taken as 0.1 eV. The transitions between bands are smeared by 0.1 eV, and their lifetimes, which would smooth peaks and dips, are left out.", "A reflectance is a flat surface's at normal incidence, and the colour is that of its mirror reflection in daylight. They and ε are means over polarisations. The film is free-standing and has that mean ε, and the sunlight is AM1.5G. The sphere is far smaller than the wavelength, and a value for a range is a mean over photon energy.", "The lowest plasmon is taken as the first energy at which ε₁ rises through zero with an ε₂ under 2, or under 5 if that zero is sharp. The strongest peak of energy loss can lie far higher. Over 8 eV ε₁ often grazes zero, so the plasmon can be many eV wide, and another zero could have counted. Its energy hasn't been tested against measurement."], "caution": "The crystal's structure or ground state is in some doubt; see the notes after the results.", "values": {"unscreened_plasma_energy_of_free_electrons_eV": 2.12, "least_unscreened_plasma_energy_over_polarisations_eV": 1.59, "polarisation_of_plasmon_and_onset": "along a", "lowest_plasmon_eV": 9.42, "interband_onset_eV": null, "reflectance_percent": {"450 nm": 60, "550 nm": 60, "633 nm": 59, "650 nm": 60}, "permittivity_at_633_nm": {"ε1": -1.5, "ε2": 27}, "interband_ε2": {"0.5 eV": 99, "0.75 eV": 66, "1 eV": 54, "1.25 eV": 44, "1.5 eV": 34, "2 eV": 26, "3 eV": 15, "5 eV": 7.8}, "plasmonic_quality_−ε1/ε2_at_633_nm": 0.06, "colour_CIELAB": {"L*": 82, "a*": -1, "b*": 0, "C*": 1}, "sunlight_absorbed_by_an_opaque_piece_percent": 37, "daylight_through_a_10_nm_film_percent": 16, "width_of_hyperbolic_range_eV": 0.0, "absorption_of_a_small_sphere_in_water_um2_per_um3": {"400 to 700 nm": 12, "700 to 1350 nm": 3.8}, "mean_interband_ε2_from_800_to_2500_nm": 56}, "structure": {"cell": {"a": 4.827, "b": 9.517, "c": 5.325}, "sites": [["Zr", "2a", 0, 0.0825, 0], ["Zr", "2a", 0, 0.4057, 0.0365], ["Zr", "2b", 0.5, 0.3978, 0.6583], ["Ti", "2a", 0, 0.238, 0.5026], ["Ti", "2b", 0.5, 0.083, 0.6571], ["Ti", "2b", 0.5, 0.2353, 0.1855]], "relaxed_in": "r²SCAN", "starting_structure": "a calculated one from the Open Quantum Materials Database"}, "ground_state": {"method": "r²SCAN", "program": "dft", "energy_above_hull_meV_per_atom": 51, "magnetic_order": "none"}, "notes_on_the_results": {"notes": ["The free electrons' plasma energy is 2.12 eV (2.4 along a, 1.6 along b and 2.3 along c). The plasmon is given for light polarised along a, where the crystal conducts best. That polarisation's ε₁ first rises through zero at 0.27 eV, but with an ε₂ of 146 that is too damped to count as a plasmon. The lowest zero that is sharp, or has little loss, is the plasmon at 9.42 eV.", "For light polarised along a, the ε₂ of the transitions between bands is already over 1 at 0.3 eV, the lowest energy that is looked at, so no onset is given. A clear window, in which it stays under 1 just above the plasmon, is looked for only where the plasmon lies under 5 eV.", "At 633 nm, by axis, ε is −5.8 + 25i along a, 0.82 + 27i along b and 0.56 + 28i along c. Depending on the polarisation, it reflects 62% along a, 58% along b and 59% along c, a contrast of 4 points.", "The absorption of a small sphere of it in water has no strong, clear peak between 0.5 and 5 eV, but rises to 64 μm² per μm³ by 5 eV. The sphere's plasmon needs ε₁ near −3.5 and a small ε₂.", "From 0.83 eV to 2.11 eV, ε₁ is negative for one polarisation and positive for another, and that is the widest of several such stretches. But to count as hyperbolic it has to be larger in size than ε₂ in both, and no such range is 0.05 eV wide. Within that stretch it comes nearest at 1.16 eV, where ε is −11 + 56i along a, −0.66 + 45i along b and 7.7 + 40i along c.", "The remaining notes are on the crystal's structure and ground state.", "Another structure of this formula, one from OQMD in space group Amm2, lies 6 meV per atom below the crystal."]}, "run_times": {"this_property": ["r²SCAN single point with independent-particle optics (12 atoms, 252 k-points, 126-point k-mesh for the optics, 206 bands, k·p interpolation between the k-points): 4.8 min on 4 vCPUs (Intel Xeon)."]}}